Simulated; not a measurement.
{"formula": "BaMgZnBi2", "space_group": "P3m1", "property": "orbital make-up of the electronic states", "method": {"name": "r²SCAN+rVV10, with Löwdin's projections of the states", "program": "our DFT code", "known_error": "In our tests on 61 crystals, our DFT code and VASP agreed within 0.05 eV on a centre and 1 point on a share nine times in ten, but another choice of orbitals often changes a share by 10 to 60% of itself, and typically moves a centre by 0.1 eV, or by 0.3 for an early metal's d and 0.7 for a metal's p."}, "notes": ["Our DFT code projects the states on free atoms' orbitals, made orthogonal by Löwdin's method, and our own script averages over energy, so counts and shares are approximate.", "A shell's centre is the mean energy of the middle 80% of its filled states, over all its element's atoms, and its marks are the means around their 10% and 90% points. Its count includes its share of the bonds, so a formally empty shell has one too.", "In our tests against measurement (in arXiv:1505.05245 and arXiv:2007.11150), r²SCAN put the d states of Zn and Cd 1.6 to 3.2 eV too high.", "Energies are from the Fermi level, and states are counted down to −17 eV. A shell may have gaps between its marks, so its centre is a mean and needn't be a level. Weight in a distant band can pull a mark far out, and the centre too.", "Densities of states are of both spins, and are converged to about 5%, except beside narrow peaks and in dips. Those at the Fermi level are averaged over about 0.1 eV, so beside a steep edge they take in its tail.", "The rest of the states lies in shells that aren't named, such as most elements' outer s, or in no orbital, as between the atoms. Most metals' empty p shells aren't projected on, so their neighbours' counts and shares take in part of that weight.", "The empty d shell of Ba is projected on for the shares, and not for the counts.", "The d shell of Ba is wide enough to take in part of the neighbours' states, so its weight at the Fermi level can be too high.", "These states are calculated without spin–orbit coupling, which would split Ba 5p and Bi 6p."], "caution": "The crystal's structure or ground state is in some doubt; see the notes after the results.", "values": {"filled_shells": {"Ba 5p": {"electrons_per_atom": 6.0, "centre_eV": -13.97, "lower_mark_eV": -14.1, "upper_mark_eV": -13.5}, "Zn 3d": {"electrons_per_atom": 10.0, "centre_eV": -7.35, "lower_mark_eV": -7.4, "upper_mark_eV": -7.3}, "Bi 6s": {"electrons_per_atom": 1.8, "centre_eV": -10.74, "lower_mark_eV": -11.3, "upper_mark_eV": -8.8}, "Bi 6p": {"electrons_per_atom": 4.8, "centre_eV": -2.1, "lower_mark_eV": -4.2, "upper_mark_eV": -0.9}}, "states_at_the_fermi_level_per_eV_per_atom": 0.005, "mean_states_per_eV_per_atom_in_ranges_from_the_fermi_level": {"−1.5 to 0 eV": 0.49, "−0.3 to 0 eV": 0.046, "0 to 0.3 eV": 0.003, "0 to 1.5 eV": 0.19}, "shares_at_the_fermi_level_percent": {"Bi 6p": 91, "Ba 5d": 3, "Zn 3d": 1, "the rest": 5}, "states_at_the_fermi_level_per_eV_per_atom_of_its_element": {"Ba 5d": 0.001, "Zn 3d": 0.0, "Bi 6s": 0.0, "Bi 6p": 0.012}}, "structure": {"cell": {"a": 4.757, "c": 8.184}, "sites": [["Ba", "1a", 0, 0, 0], ["Mg", "1b", "1/3", "2/3", 0.3815], ["Zn", "1c", "2/3", "1/3", 0.6245], ["Bi", "1b", "1/3", "2/3", 0.7328], ["Bi", "1c", "2/3", "1/3", 0.2722]], "relaxed_in": "r²SCAN+rVV10", "starting_structure": "a calculated one from the Open Quantum Materials Database"}, "ground_state": {"method": "r²SCAN+rVV10", "program": "our DFT code", "energy_above_hull_meV_per_atom": 51, "magnetic_order": "none"}, "notes_on_the_results": {"notes": ["Within 1.5 eV of the Fermi level the density of states, per eV and atom and averaged over about 0.1 eV, is highest (0.99) at −1.25 eV. It stays above half of that from −2.38 to −0.78 eV, which reaches beyond those 1.5 eV. Within 1.5 eV of the Fermi level it is lowest (0.002) at +0.10 eV.", "The remaining notes are on the crystal's structure and ground state.", "The ground state's bands, in r²SCAN+rVV10, touch or overlap only slightly, and that functional can close a real gap."]}, "run_times": {"this_property": ["Our DFT code, r²SCAN+rVV10 single point with density of states, 2 runs (5 atoms, 405 k-points, 2,048-point k-mesh for the density of states): 20 s each on 16 vCPUs (AMD EPYC).", "Of these, the runs added for the analysis of the shells (methods run: r²SCAN+rVV10) used 5.3 vCPU-minutes.", "Of these, the runs added for the analysis of the Fermi level (methods run: r²SCAN+rVV10) used 5.3 vCPU-minutes.", "A calculation may also rest on runs that weren't added for it."]}}